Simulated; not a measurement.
{"formula": "Mn2FeGe5", "space_group": "P-4n2", "property": "lattice thermal conductivity", "of": {"temperature_K": 300}, "method": {"name": "the phonons' Boltzmann equation with three-phonon, four-phonon and isotope scattering but none by electrons or spins, and wave-like tunnelling between branches, on forces from r²SCAN", "program": "The DFT code, phono3py 4.13 and FourPhonon 1.3, with our own scripts for the force constants", "known_error": "In our test of r²SCAN near 300 K on 44 crystals that are bonded in three dimensions, it lay typically 13% above single crystals' measured values and 50% above polycrystals', and one in ten was off by a factor of 2. None of those was a metal or a magnet, or held hydrogen."}, "notes": ["The crystal is taken as perfectly ordered, and any mixing of its elements on one kind of site, as in a solid solution, would usually lower the conductivity, and greatly if their masses differ widely.", "The conductivity is a mean over directions, for the perfect lattice as it is at 0 K, whether or not that survives to this temperature.", "The force constants were fitted to the forces in 44 randomly displaced supercells, without the long-range forces of Born charges, which need a gap.", "The forces are those of the ferrimagnetic state that was calculated, at 0 K. Heat that the spins carry is left out, and so is their scattering of phonons. That scattering would lower the lattice's part, above all where the spins are disordered.", "In r²SCAN the crystal has no gap, or one of under 0.1 eV. Heat that electrons carry, which is most of a good metal's, is left out, and so is their scattering of phonons. In our test, InAs, InSb and black phosphorus, whose calculated gaps are under 0.1 eV, came within 13% of their measured conductivities. Cu, TiC and θ-TaN came within 15% of the lattice's part in published calculations that have that scattering, but W was 4 times as high. Al was about 2 to 3.5 times as high as published even without it. TiN, HfN, TaC and NbC, which were checked for their high values, were 4 to 9 times as high as published lattice parts.", "The strongest bonds set the cubic forces' share, which says little of a loosely held atom.", "The carriers' medians are weighted by the heat that each mode carries, and that of the free path needn't be the product of the other two. These medians follow whichever modes still carry the heat, so more scattering can raise them.", "Branches are counted from the lowest at each wavevector.", "The phonons' mesh has 147 wavevectors, and a listed mode's share of the heat is that of all its equivalent wavevectors together. The modes nearest Γ also stand for the longer waves that the mesh misses, so their shares, and those of the lowest frequencies, depend on the mesh.", "Tunnelling between branches is in the conductivity, and is left out of the shares of the heat and of the medians.", "An element's sites are numbered in the order in which the structure lists them.", "The heat capacity and the diffusivity too are the vibrations' alone.", "The supercells' electrons are smeared by 0.2 eV, which weakens any anomaly that comes from the Fermi surface.", "Wavevectors q are in the reciprocal axes of the conventional cell.", "The remaining notes are on the crystal's structure and ground state.", "r²SCAN puts the magnetic metals Cr, Fe and Co too low in energy beside many of their compounds, so one that has been made can seem unstable, most of all where that element is among its competing phases.", "r²SCAN can give a metal moments that are too large, or that the real one lacks, and can choose the wrong order."], "values": {"conductivity_W_per_m_K": 2.0, "conductivity_by_axis_W_per_m_K": {"a": 2.1, "b": 2.1, "c": 1.6}, "isotopically_pure_conductivity_W_per_m_K": 2.0, "conductivity_in_100_nm_grains_W_per_m_K": 1.6, "conductivity_by_axis_within_one_100_nm_grain_W_per_m_K": {"a": 1.8, "b": 1.8, "c": 1.3}, "frequency_below_which_heat_is_carried_in_100_nm_grains_cm-1": {"50%": 60, "90%": 219}, "percent_of_heat_by_the_lowest_three_branches_in_100_nm_grains": 35, "lattice_thermal_diffusivity_mm2_per_s": 0.74, "isochoric_heat_capacity_MJ_per_m3_K": 2.67, "heat_carriers": {"median_free_path_nm": 15, "median_speed_km_per_s": 2.5, "median_lifetime_ps": 5.4, "percent_of_heat_capacity_that_carries_half_the_heat": 0.45}, "frequency_below_which_heat_is_carried_cm-1": {"50%": 45, "90%": 187}, "percent_of_heat_by_frequency_cm-1": {"0 to 50": 51, "50 to 100": 30, "100 to 150": 6, "150 to 200": 4, "200 to 250": 4, "250 to 300": 4, "over 300": 1}, "percent_of_heat_by_branch": {"1": 10, "2": 26, "3": 6, "4": 13, "5": 6, "6": 1, "7 to 96": 38}, "modes_that_carry_the_most_heat": [{"branch": 4, "at": "q = (1/7, 0, 0)", "equivalent_wavevectors": 4, "frequency_cm-1": 40, "speed_km_per_s": 4.6, "lifetime_ps": 16, "percent_of_heat": 10.5}, {"branch": 2, "at": "q = (1/7, 0, 0)", "equivalent_wavevectors": 4, "frequency_cm-1": 27, "speed_km_per_s": 3.2, "lifetime_ps": 20, "percent_of_heat": 6.6}, {"branch": 2, "at": "q = (1/7, 0, 1/3)", "equivalent_wavevectors": 8, "frequency_cm-1": 36, "speed_km_per_s": 2.8, "lifetime_ps": 13, "percent_of_heat": 5.7}, {"branch": 2, "at": "q = (1/7, 1/7, 0)", "equivalent_wavevectors": 4, "frequency_cm-1": 32, "speed_km_per_s": 2.6, "lifetime_ps": 26, "percent_of_heat": 4.6}, {"branch": 2, "at": "q = (1/7, 1/7, 1/3)", "equivalent_wavevectors": 8, "frequency_cm-1": 39, "speed_km_per_s": 2.5, "lifetime_ps": 15, "percent_of_heat": 4.5}, {"branch": 3, "at": "q = (0, 0, 1/3)", "equivalent_wavevectors": 2, "frequency_cm-1": 35, "speed_km_per_s": 4.3, "lifetime_ps": 13, "percent_of_heat": 3.8}, {"branch": 1, "at": "q = (1/7, 0, 1/3)", "equivalent_wavevectors": 8, "frequency_cm-1": 32, "speed_km_per_s": 2.5, "lifetime_ps": 11, "percent_of_heat": 3.7}, {"branch": 2, "at": "q = (0, 0, 1/3)", "equivalent_wavevectors": 2, "frequency_cm-1": 24, "speed_km_per_s": 2.8, "lifetime_ps": 25, "percent_of_heat": 3.2}], "heat_capacity_weighted_anharmonic_linewidth_percent_of_frequency": 2.2, "cubic_forces_at_classical_thermal_displacements_percent_of_harmonic": 17, "four_phonon_percent_of_heat_carrying_phonons_scattering": 6, "tunnelling_percent_of_conductivity": 28}, "structure": {"cell": {"a": 5.753, "c": 13.987}, "sites": [["Mn", "2a", 0, 0, 0], ["Mn", "2c", 0, 0.5, 0.25], ["Mn", "4e", 0, 0, 0.33], ["Fe", "4h", 0, 0.5, 0.5865], ["Ge", "4f", 0.3241, 0.1759, 0.25], ["Ge", "8i", 0.1604, 0.2704, 0.4485], ["Ge", "8i", 0.1638, 0.8041, 0.1507]], "relaxed_in": "r²SCAN", "starting_structure": "a calculated one from the Materials Project"}, "ground_state": {"method": "r²SCAN", "program": "dft", "energy_above_hull_meV_per_atom": 165, "magnetic_order": "ferrimagnetic"}, "notes_on_the_results": {"notes": ["The conductivity would be 5% higher without four-phonon scattering, and unchanged in the relaxation-time approximation.", "Our own correction for the longest sound waves, which phono3py's mesh samples poorly, gives 14% of the conductivity.", "The grains' walls are taken to scatter every phonon. The conductivity in grains includes 0.55 W/(m K) of tunnelling, which was calculated again with the walls' scattering added to the modes' widths. The values by axis within one grain include tunnelling.", "Tunnelling isn't calculated again for the mean values without four-phonon scattering and with one isotope of each element, but is held at 0.55 W/(m K).", "By the fitted force constants, the lowest optical mode at Γ is 25 cm⁻¹, with 76% of its kinetic energy on Ge (41% on Ge2 and 25% on Ge3) and 20% on Mn; and the lowest mode of the waves that double the cell, at Z, is 32 cm⁻¹, moving the atoms mostly perpendicular to c, with 72% of its kinetic energy on Ge (35% on Ge2 and 26% on Ge3), 18% on Mn and 10% on Fe. Under 40 cm⁻¹ the fit can be off by tens of cm⁻¹, and can hide a weak instability. A mode can be low because its atoms are heavy, so these shares needn't show which atom is held most loosely.", "A separate calculation of its harmonic spectrum, by frozen waves, found no imaginary mode at its own wavevectors."]}, "run_times": {"this_property": ["Drawing of randomly displaced supercells: 3 s on 4 vCPUs (AMD EPYC).", "r²SCAN single point, 48 runs (spin-polarised): from 2.0 min (96 atoms, 12 k-points) to 9.2 min (160 atoms, 12 k-points) on 16 vCPUs (AMD EPYC), summing to 4.0 h.", "r²SCAN single point, 2 runs (160 atoms, 36 k-points, spin-polarised): 4.3 to 5.9 min each on 32 vCPUs (AMD EPYC).", "phono3py and FourPhonon, phonon Boltzmann transport with three-phonon scattering and randomly sampled four-phonon processes, after a fit of force constants to given forces (32 atoms, 147 three-phonon q-points): 4.7 min on 16 vCPUs (AMD EPYC).", "Together these used 71 vCPU-hours."]}}